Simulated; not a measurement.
{"formula": "Ba2SrSn2O7", "space_group": "I4/mmm", "property": "effective masses", "method": {"name": "r²SCAN without spin–orbit coupling or phonons, as the bare bands' conductivity masses, averaged over each edge's carriers at 300 K", "program": "The DFT code and BoltzTraP2 26.3.1", "known_error": "We have no test on bands as narrow as its holes', whose masses depend strongly on the functional, and whose real carriers often hop as small polarons, while in our tests the electrons' masses of 12 semiconductors were 8% off HSE06's."}, "notes": ["A carrier's mass is the harmonic mean over directions.", "The distance to the next band is the least at one k-point, among the states within 0.1 eV of the edge.", "Coordinates of k are in the reciprocal axes of the conventional cell.", "The remaining notes are on the crystal's structure and ground state.", "The gap in r²SCAN is typically 20 to 30% too narrow, by our tests."], "structure": {"cell": {"a": 4.114, "c": 21.417}, "sites": [["Ba", "4e", 0, 0, 0.1844], ["Sr", "2a", 0, 0, 0], ["Sn", "4e", 0, 0, 0.4052], ["O", "2b", 0, 0, 0.5], ["O", "4e", 0, 0, 0.3087], ["O", "8g", 0, 0.5, 0.0921]], "relaxed_in": "r²SCAN", "starting_structure": "a calculated one, made by putting other elements into a structure from the Materials Project or the Crystallography Open Database and relaxing it with the learned potential PET-OMat"}, "values": {"electron_mass_mₑ": 0.38, "electron_masses_by_direction_mₑ": {"in the ab plane": 0.32, "along c": 0.58}, "electron_density_of_states_mass_mₑ": 0.38, "effective_density_of_conduction_states_at_300_K_per_cm3": 5.9e+18, "conduction_bottom_at": "Γ", "distance_to_the_next_conduction_band_eV": 1.41, "hole_mass_mₑ": 4.9, "hole_masses_by_direction_mₑ": {"in the ab plane": 5.4, "along c": 4.2}, "hole_density_of_states_mass_mₑ": 12, "effective_density_of_valence_states_at_300_K_per_cm3": 1.1e+21, "valence_top_at": "zone-boundary point k = (0.5, 0.5, 0)", "distance_to_the_next_valence_band_eV": 0.0}, "ground_state": {"method": "r²SCAN", "program": "dft", "energy_above_hull_meV_per_atom": 15, "magnetic_order": "none"}, "run_times": {"this_property": ["r²SCAN single point with band energies, 3 runs (12 atoms, 64 k-points): from 8 s (bands at 1 k-point) to 16 s (bands at 69 k-points) on 4 vCPUs (AMD EPYC), summing to 34 s.", "r²SCAN single point with band energies, 4 runs (12 atoms, 64 k-points): from 14 s (bands at 216 k-points) to 16 s (bands at 320 k-points) on 16 vCPUs (AMD EPYC), summing to 60 s.", "BoltzTraP2, band interpolation and Boltzmann transport (12 atoms, 7 bands, 503 irreducible k-points): 22 s on 4 vCPUs (AMD EPYC).", "Together these used 20 vCPU-minutes."]}}